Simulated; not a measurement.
{"subject": "Segregation of Re to the coincidence interface of Mo(110) with N-terminated wurtzite AlN(000-1)", "series": ["Guests at the coincidence interface of Mo(110) with N-terminated wurtzite AlN(000-1), in which the guest changes", "Re at the interfaces of Mo (bcc), in which the other material or the faces that meet changes"], "method": "Plane-wave PAW r²SCAN, at a cutoff of 510 eV, with no spin–orbit coupling, zero-point energy or entropy. The periodic cell has 152 sites and one guest for every 0.84 nm² of the interface, 8.2 Å from its images. Its size is fixed, and its second interface, whose atoms are held, is 13.3 Å away across the Mo. The learned potential PET-MAD proposed forms at the interface from 27 starts. r²SCAN relaxed 9 of those forms, mostly the likeliest to be lowest. The perfect crystal, in a cell of 128 sites, was searched likewise. The starts had the guest both on sites and in holes, and an atom that it replaces goes to the perfect crystal. A guest beside a vacancy wasn't tried, and a large one may lie lower there. Nor was it tried on the sites of the AlN or inside that, where it may lie lower. Relaxations ran to 0.015 eV/Å, looser than the program's default, on 5 k-points with a Gaussian smearing of 0.25 eV. Each energy is a single point on 30 k-points, at a smearing of 0.15 eV, with a search for lower electronic states, extrapolated to no smearing. In those the program solves a few k-points and interpolates to the rest, which isn't its default, and the search's trials take a coarser mesh. The other cells' meshes are about as dense. The other methods are such single points on r²SCAN's lowest structures, scaled to their own volume of Mo: PBEsol (480 eV, lengths × 0.9932) and RPBE (480 eV, lengths × 1.008). Neighbours are an element's atoms up to 1.25 times as far as its nearest. A segregation energy is a form's energy less that of the guest's lowest form in the perfect crystal, so a negative one means that the interface binds it. Whether the guest would dissolve or precipitate isn't tested.", "known_errors": "In our tests on 6 cases at interfaces, twice the area moved the lowest segregation energy by 0.04 eV on average (8% of the mean size, and at most 0.11 eV), and the change in the work of separation by 0.07 eV on average (8% of the mean size, and at most 0.18 eV). Harder searches on other potentials found a form over 0.05 eV lower, in the bulk or at the interface, in none of 20 random cases, and on the faces in 4 of 20. None of those tests had a compound wire or SiO2. ", "lab_check": "Too few measurements could be compared to pass or fail our segregation energies at interfaces. Against the only one, a loosely measured enthalpy at Al's interface with Al₂O₃, r²SCAN bound the guest too weakly, by 57% of the measured size.", "clean_interface": {"method": "r²SCAN", "surface_cells_of_wire_and_partner": [6, 5], "angle_between_their_shortest_lattice_vectors_deg": 19.5, "wire_strain_percent": 0, "partner_principal_strains_percent": [1.4, -0.6], "wire_thickness_A": 13.3, "partner_thickness_A": 10.4, "wire_atoms_in_a_full_layer": 12, "wire_atoms_added_at_the_interface": 0, "wires_outer_layers": [{"atoms": 12, "spacing_from_the_partners_first_layer_A": 2.01}], "pairs_across_the_interface": {"Mo-Al": {"shortest_A": 2.73, "within_3.3_A": {"pairs_per_nm2": 21.4, "mean_A": 2.97}}, "Mo-N": {"shortest_A": 2.14, "within_2.7_A": {"pairs_per_nm2": 21.4, "mean_A": 2.39}}}, "work_of_separation_J_m2": 4.03, "work_of_parting_one_layer_within_the_wire_J_m2": 5.54, "found_by": "learned potentials' searches over translations and the number of the wire's atoms, with the lowest forms relaxed in r²SCAN. The orientation and termination were chosen, and the interface was kept sharp."}, "in_the_perfect_crystal": [{"form": "in place of Mo", "r²SCAN": {"site_without_the_guest": {"neighbours": "14 Mo at a mean 2.91 Å", "Voronoi_volume_A3": 15.6}, "guest_to_neighbours_A": {"Mo": [2.72, 2.72, 2.72, 2.73, 2.73, 2.73, 2.73, 2.73, 3.14, 3.14, 3.14, 3.14, 3.14, 3.14]}, "guest_Voronoi_volume_A3": 15.6, "largest_move_of_the_host_A": 0.01, "guest_Bader_charge_e": -0.83}}], "at_the_interface": [{"form": "in place of Mo, 3.2 Å from the plane", "such_places_per_nm2": 2.37, "r²SCAN": {"site_without_the_guest": {"neighbours": "14 Mo at a mean 2.90 Å", "Voronoi_volume_A3": 15.5}, "guest_to_neighbours_A": {"Mo": [2.69, 2.71, 2.72, 2.72, 2.73, 2.73, 2.75, 2.75, 3.02, 3.04, 3.13, 3.14, 3.14, 3.18]}, "guest_Voronoi_volume_A3": 15.4, "largest_move_of_the_host_A": 0.02, "guest_Bader_charge_e": -0.78, "segregation_energy_eV": -0.07}}, {"form": "in place of Mo, 3.2 Å from the plane (the roomiest site)", "such_places_per_nm2": 2.37, "r²SCAN": {"site_without_the_guest": {"neighbours": "14 Mo at a mean 2.90 Å", "Voronoi_volume_A3": 15.6}, "guest_to_neighbours_A": {"Mo": [2.7, 2.71, 2.71, 2.72, 2.73, 2.73, 2.77, 2.77, 3.05, 3.05, 3.14, 3.14, 3.15, 3.17]}, "guest_Voronoi_volume_A3": 15.5, "largest_move_of_the_host_A": 0.03, "guest_Bader_charge_e": -0.81, "segregation_energy_eV": -0.06}}, {"form": "in place of Mo, 3.2 Å from the plane", "such_places_per_nm2": 2.37, "r²SCAN": {"site_without_the_guest": {"neighbours": "14 Mo at a mean 2.90 Å", "Voronoi_volume_A3": 15.4}, "guest_to_neighbours_A": {"Mo": [2.62, 2.67, 2.72, 2.72, 2.72, 2.73, 2.73, 2.77, 3.09, 3.12, 3.15, 3.16, 3.16, 3.18]}, "guest_Voronoi_volume_A3": 15.4, "largest_move_of_the_host_A": 0.02, "guest_Bader_charge_e": -0.77, "segregation_energy_eV": -0.06}}, {"form": "in place of Mo, 3.2 Å from the plane", "such_places_per_nm2": 2.37, "r²SCAN": {"site_without_the_guest": {"neighbours": "14 Mo at a mean 2.90 Å", "Voronoi_volume_A3": 15.5}, "guest_to_neighbours_A": {"Mo": [2.65, 2.71, 2.71, 2.72, 2.72, 2.73, 2.73, 2.74, 3.1, 3.13, 3.13, 3.13, 3.15, 3.16]}, "guest_Voronoi_volume_A3": 15.4, "largest_move_of_the_host_A": 0.02, "guest_Bader_charge_e": -0.79, "segregation_energy_eV": -0.05}}, {"form": "in place of Mo, 3.2 Å from the plane", "such_places_per_nm2": 2.37, "r²SCAN": {"site_without_the_guest": {"neighbours": "14 Mo at a mean 2.90 Å", "Voronoi_volume_A3": 15.5}, "guest_to_neighbours_A": {"Mo": [2.67, 2.7, 2.72, 2.72, 2.72, 2.72, 2.73, 2.73, 3.13, 3.13, 3.13, 3.15, 3.15, 3.17]}, "guest_Voronoi_volume_A3": 15.4, "largest_move_of_the_host_A": 0.02, "guest_Bader_charge_e": -0.83, "segregation_energy_eV": -0.04}}, {"form": "in place of Mo, 3.2 Å from the plane", "such_places_per_nm2": 2.37, "r²SCAN": {"site_without_the_guest": {"neighbours": "14 Mo at a mean 2.90 Å", "Voronoi_volume_A3": 15.4}, "guest_to_neighbours_A": {"Mo": [2.61, 2.66, 2.71, 2.72, 2.73, 2.73, 2.74, 2.77, 3.07, 3.09, 3.13, 3.16, 3.16, 3.18]}, "guest_Voronoi_volume_A3": 15.3, "largest_move_of_the_host_A": 0.03, "guest_Bader_charge_e": -0.76, "segregation_energy_eV": -0.02}}, {"form": "in place of Mo, 1.0 Å from the plane (the tightest site)", "such_places_per_nm2": 2.37, "r²SCAN": {"site_without_the_guest": {"neighbours": "2 N at a mean 2.46 Å, 10 Mo at a mean 2.87 Å and 1 Al at a mean 2.76 Å", "Voronoi_volume_A3": 14.7}, "guest_to_neighbours_A": {"N": [2.48, 2.52], "Mo": [2.59, 2.62, 2.63, 2.75, 2.84, 2.84, 3.02, 3.07, 3.08, 3.11], "Al": [2.78]}, "guest_Voronoi_volume_A3": 14.7, "largest_move_of_the_host_A": 0.03, "guest_Bader_charge_e": -0.37, "segregation_energy_eV": 0.4}}], "lowest_form": {"segregation_energy_eV": {"r²SCAN": -0.07, "PBEsol": -0.07, "RPBE": -0.07}, "agreement": "The methods agree on the sign. In r²SCAN, PBEsol and RPBE the interface binds the guest. They span 0.00 eV, or 0% of the largest."}, "cohesion": {"method": "The cell is parted between its two materials by 13 Å of vacuum, with a dipole correction, and relaxed. The change in the work of separation is the guest's energy on the faces less that in its lowest form at the interface (Rice and Wang's measure), so a positive one strengthens it and a negative one embrittles it. This is ideal brittle parting, with no plasticity, and it matters only as far as the guest gathers there. r²SCAN relaxed 4 of the potential's forms on the faces. The two materials stay joined at the cell's second interface.", "lab_check": "This sort missed its lab check, of the sign of a guest's effect on adhesion. With the guest in the lowest form that counted on either face, r²SCAN (in some cases r²SCAN+rVV10) had the right sign in 12 of 13 cases where it lowers a measured adhesion, and in 6 of 11 where it raises one (3 of 11 before we found values on oxides' faces unsound, and stopped counting them). With the guest kept on the wire's face those were 9 of 13 and 9 of 11. Most of the measurements are loose, and a bare face can be far more reactive than a real one.", "doubts": ["Some of these results are doubtful; see the notes after them."], "with_the_guest_on_the_face_of_the_wire": {"form": "in place of Mo, in the outermost plane of the face of Mo", "r²SCAN": {"site_without_the_guest": {"neighbours": "10 Mo at a mean 2.87 Å"}, "guest_to_neighbours_A": {"Mo": [2.59, 2.59, 2.71, 2.71, 2.71, 2.71, 3.02, 3.02, 3.13, 3.14]}, "largest_move_of_the_host_A": 0.03, "guest_Bader_charge_e": -0.74, "change_in_work_function_eV": 0.02, "segregation_energy_eV": 0.0}, "change_in_work_of_separation_eV_per_guest": {"r²SCAN": 0.06, "PBEsol": 0.07, "RPBE": 0.04}}, "with_the_guest_on_the_face_of_the_other_material": {"form": "added, 0.9 Å beyond the outermost plane of the face of AlN", "r²SCAN": {"guest_to_neighbours_A": {"N": [1.81, 1.81, 1.84]}, "largest_move_of_the_host_A": 0.44, "guest_Bader_charge_e": 1.53, "change_in_work_function_eV": 0.05}}, "notes_on_the_results": {"doubts": ["In r²SCAN, PBEsol and RPBE, on the faces, the cell without the guest is magnetic, and the guest can change its moments."]}}, "structure": {"about": "The lowest form at the interface, relaxed in r²SCAN, in Å, from the guest outwards. The interface is normal to z.", "cell": [[-2.729, 7.718, 0.0], [-10.914, 0.0, 0.0], [-1.044, -0.661, 23.784]], "atoms": "Re 0.00 0.00 0.00; Mo 0.97 1.20 2.20; Mo 0.90 1.27 -2.22; Mo -0.88 2.57 0.02; Mo 0.87 -2.58 -0.02; Mo -2.73 -0.02 -0.02; Mo 2.73 -0.02 -0.01; Mo -1.02 -1.30 2.20; Mo -0.92 -1.30 -2.25; Mo -1.67 1.30 2.16; Mo 1.66 -1.32 2.18; Mo 1.83 2.54 0.00; Mo 1.81 -1.30 -2.21; Mo -1.81 1.26 -2.23; Mo -1.85 -2.59 0.02; N 1.44 0.11 4.17; Mo -3.62 2.54 0.00; Mo 3.60 -2.60 0.02; Mo 0.00 3.84 -2.23; Mo 0.00 -0.02 -4.45; Mo 3.64 1.27 -2.23; Mo -3.64 -1.30 -2.22; Mo -0.06 -3.91 2.17; Mo 3.78 1.31 2.18; Mo -3.78 -1.32 2.19; N -1.25 -1.40 4.32; N -1.31 1.65 4.30; Al -0.36 0.13 4.82; Mo 4.44 -1.30 2.20; Mo -4.49 1.19 2.18; Mo -2.68 -3.83 2.16; Mo 2.77 -3.84 2.16; Mo 2.72 3.84 -2.22; Mo -2.73 3.84 -2.22; Mo -0.92 2.56 -4.45; Mo -4.55 1.27 -2.22; Mo 2.72 -0.02 -4.46; Mo -2.73 -0.02 -4.46; Mo 4.54 -1.30 -2.25; N 1.49 -2.96 4.05; Mo 0.91 -2.59 -4.47; N 1.42 3.24 4.11; Mo -5.45 0.00 -0.01; Mo 1.81 2.56 -4.47; Mo -1.83 -2.59 -4.46; Al 2.41 -1.41 4.82; Al 2.35 1.67 4.78; Al -0.35 -2.94 4.78; Al -0.38 3.20 4.79; N -4.02 0.11 4.17; Al -3.05 -1.41 4.82; Al -3.11 1.67 4.77; N 4.20 -1.40 4.32; N 4.14 1.65 4.30; Mo 3.63 -2.59 -4.45; Mo -3.64 2.56 -4.46; N -3.97 -2.96 4.05; N -4.03 3.24 4.11; N -0.34 0.13 6.72; Mo 6.33 -2.59 -0.02; Mo -6.34 2.57 0.02; Mo 0.91 1.28 -6.67; Mo 4.54 2.56 -4.45; Mo -0.90 -1.31 -6.70; Mo 5.39 -3.91 2.17; Al 5.10 0.13 4.82; Mo -1.83 1.26 -6.68; Mo -5.46 3.84 -2.23; Mo 5.46 -0.02 -4.45; Mo 1.81 -1.32 -6.69; N 2.37 -1.41 6.70; N 2.35 1.68 6.68; N -0.33 -2.97 6.67; N -0.35 3.23 6.68; Al 1.45 0.14 7.30; N -3.09 -1.41 6.70; Al -1.27 -1.42 7.28; N -3.10 1.68 6.67; Al -1.28 1.68 7.27; Al 5.11 -2.94 4.78; Mo 3.63 1.26 -6.68; Mo -3.65 -1.32 -6.69; Mo -0.02 3.85 -6.71; Al 1.45 -2.95 7.31; Al 1.45 3.22 7.29; Mo -4.54 1.28 -6.67; Mo 2.72 3.85 -6.68; Mo -2.73 3.85 -6.69; Mo 6.37 -2.59 -4.47; Al -5.84 3.20 4.80; Mo 4.56 -1.31 -6.70; Al -4.00 0.14 7.30; Al 4.19 -1.42 7.28; Al 4.17 1.68 7.27; Mo 0.04 0.04 -8.84; Al -4.00 -2.95 7.31; N -5.80 0.13 6.72; Al -4.00 3.22 7.29; N 5.12 -2.97 6.67; Mo -0.96 2.56 -8.84; Mo -2.70 -0.04 -8.86; Mo 2.76 -0.04 -8.86; N 1.45 0.14 9.18; Mo 0.90 -2.55 -8.97; N -1.29 -1.43 9.18; Mo 1.78 2.49 -8.88; N -1.28 1.69 9.16; Mo -1.83 -2.63 -8.86; N -5.81 3.23 6.68; Mo -5.47 3.85 -6.71; N 1.44 -2.95 9.19; Al -0.37 0.13 9.76; N 1.45 3.23 9.17; Mo 3.62 -2.63 -8.86; Mo -3.68 2.49 -8.88; N -4.00 0.14 9.18; Al 2.36 -1.40 9.79; N 4.17 -1.43 9.18; Al 2.38 1.69 9.78; N 4.18 1.69 9.16; Mo 4.50 2.56 -8.84; Al -0.36 -2.96 9.80; Al -0.35 3.22 9.78; Al -3.09 -1.40 9.79; Al -3.08 1.69 9.78; Mo 5.50 0.04 -8.84; N -4.02 -2.95 9.19; N -4.01 3.23 9.17; Mo 6.36 -2.55 -8.97; Al -5.82 0.13 9.76; Al 5.10 -2.96 9.80; Al -0.25 -0.76 -11.47; N -0.36 0.12 11.64; Al -0.19 2.32 -11.48; Al 2.47 0.84 -11.49; Al -5.81 3.22 9.78; Al -2.99 0.84 -11.49; Al 2.51 -2.29 -11.46; N 2.36 -1.40 11.69; N 2.39 1.69 11.67; Al -2.95 -2.29 -11.46; N -0.35 -2.97 11.72; N -0.33 3.23 11.66; N -3.10 -1.40 11.69; N -3.06 1.69 11.67; Al 2.50 3.86 -11.43; Al -2.95 3.86 -11.43; Al 5.20 -0.76 -11.47; Al -5.64 2.32 -11.48; N -5.82 0.12 11.64; N 5.10 -2.97 11.72; N -5.79 3.23 11.66"}, "run_times": ["relaxations with the learned potential PET-MAD, which propose the guest's sites, 3 runs (128 to 152 atoms): 66 to 248 s each on 16 vCPUs (AMD EPYC).", "r²SCAN relaxation, 15 runs (128 to 152 atoms): 151 to 1,440 s each on 8 vCPUs (AMD EPYC, Intel Xeon).", "r²SCAN single point, with a search for lower electronic states, in the DFT code, 4 runs (128 to 152 atoms): 35 to 108 s each on one H200.", "PBEsol stresses of the perfect crystal, for its lattice, in the DFT code (1 atoms): 5 s on 16 vCPUs (AMD EPYC).", "PBEsol single point, with a search for lower electronic states, in the DFT code, 3 runs (128 to 152 atoms): 22 to 72 s each on one H200.", "PBEsol single point, with a search for lower electronic states, in the DFT code, 2 runs (128 to 152 atoms): 269 to 328 s each on 16 vCPUs (AMD EPYC, Intel Xeon).", "RPBE stresses of the perfect crystal, for its lattice, in the DFT code (1 atoms): 4 s on 16 vCPUs (AMD EPYC).", "RPBE single point, with a search for lower electronic states, in the DFT code, 3 runs (128 to 152 atoms): 18 to 85 s each on one H200.", "RPBE single point, with a search for lower electronic states, in the DFT code, 2 runs (128 to 152 atoms): 164 to 536 s each on 16 vCPUs (AMD EPYC, Intel Xeon).", "r²SCAN single point, with a search for lower electronic states, in the DFT code, 7 runs (152 atoms): 524 to 2,134 s each on 16 vCPUs (AMD EPYC, Intel Xeon).", "r²SCAN relaxation (152 atoms): 31 s on one H200.", "r²SCAN relaxation, 3 runs (152 to 153 atoms): 821 to 4,562 s each on 16 vCPUs (AMD EPYC, Intel Xeon, Intel Xeon 6975P-C).", "r²SCAN relaxation, 2 runs (152 to 153 atoms): 49 to 73 s each on one H100.", "r²SCAN single point, with a search for lower electronic states, in the DFT code, 3 runs (152 to 153 atoms): 116 to 172 s each on one H100.", "PBEsol single point, with a search for lower electronic states, in the DFT code, 3 runs (152 to 153 atoms): 50 to 87 s each on one H100.", "RPBE single point, with a search for lower electronic states, in the DFT code, 3 runs (152 to 153 atoms): 57 to 98 s each on one H100."]}